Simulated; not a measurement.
{"material": "amorphous Al₇₀Si₁₄Hf₉La₇ oxynitride with 16% N", "nominal_atomic_percent": {"Al": 28.05, "Hf": 3.61, "La": 2.81, "N": 9.59, "O": 50.34, "Si": 5.61}, "how_its_cells_were_made": "The learned potential PET-MAD-S 1.6 cooled 6 melts of about 102 atoms (starting temperature 3500 to 4000 K) at 77 to 88 K/ps, with its pressure corrected to DFT's, to 45% of their starting temperature, and then to 300 K in a few ps. VASP, in r²SCAN+rVV10 without spin, then relaxed each glass's atoms and volume at 0 K. Springs kept the hot anions from pairing. So fast a quench leaves more disorder than a real glass has, and the composition may really crystallise or unmix.", "cell": "Number 2 of 6. One cell's values scatter about the glass's.", "atoms_in_the_cell": {"Al": 28, "Hf": 4, "La": 3, "N": 9, "O": 51, "Si": 5}, "structure": {"method": "A learned potential's quench, last relaxed in r²SCAN+rVV10 by our DFT code.", "cubic_cell_side_angstrom": 10.496, "positions_angstrom": {"Al": [[7.48, 8.55, 3.06], [8.78, 6.09, 1.41], [9.51, 2.87, 1.02], [5.65, 6.82, 2.07], [2.47, 3.99, 10.12], [4.88, 9.71, 2.34], [2.56, 7.89, 2.3], [0.08, 4.65, 3.48], [8.08, 9.08, 8.95], [9.72, 0.35, 6.94], [6.77, 0.77, 7.45], [1.86, 6.41, 5.37], [5.2, 4.4, 4.13], [2.28, 1.01, 7.99], [0.44, 5.16, 7.93], [5.5, 4.99, 9.65], [7.52, 8.9, 5.96], [1.14, 6.98, 10.03], [4.26, 2.15, 2.33], [4.91, 7.28, 5.2], [0.98, 3.39, 6.21], [2.8, 8.33, 7.55], [7.32, 3.19, 9.3], [4.21, 7.6, 10.39], [10.15, 7.71, 7.17], [10.04, 7.74, 3.88], [6.75, 3.89, 1.76], [0.09, 2.37, 9.01]], "Hf": [[9.91, 1.68, 3.68], [6.21, 1.3, 4.41], [4.65, 1.38, 9.89], [1.87, 0.78, 0.94]], "La": [[2.33, 10.43, 4.77], [3.92, 3.67, 6.99], [8.14, 3.68, 6.23]], "N": [[1.71, 5.03, 6.58], [6.88, 4.79, 8.32], [9.36, 6.14, 7.67], [4.26, 7.95, 8.62], [6.14, 2.32, 2.39], [6.61, 0.01, 5.83], [8.98, 9.15, 7.31], [6.12, 7.8, 6.44], [6.65, 10.23, 2.78]], "O": [[2.15, 4.74, 1.24], [0.41, 0.85, 8.15], [2.43, 9.95, 7.08], [6.45, 9.75, 8.47], [8.12, 2.15, 4.44], [8.43, 4.26, 1.63], [3.4, 9.19, 3.08], [6.07, 5.13, 2.79], [6.24, 2.11, 8.46], [10.34, 0.51, 5.28], [8.69, 1.42, 1.83], [1.26, 0.99, 2.9], [0.49, 2.05, 0.28], [1.73, 5.28, 3.82], [3.13, 7.64, 5.83], [8.39, 8.23, 4.59], [7.45, 7.2, 1.87], [10.26, 3.49, 7.56], [2.53, 7.55, 0.48], [2.13, 2.09, 6.23], [5.2, 6.18, 0.35], [8.84, 9.41, 10.42], [2.84, 0.34, 9.7], [5.05, 8.42, 1.17], [0.02, 3.27, 2.45], [3.91, 4.53, 9.14], [6.52, 0.82, 0.18], [9.32, 8.92, 2.51], [1.15, 5.28, 9.54], [8.96, 2.86, 9.79], [4.08, 0.55, 1.43], [1.19, 7.71, 8.31], [0.83, 9.63, 0.83], [8.4, 1.5, 7.29], [1.88, 2.84, 8.84], [10.26, 7.29, 0.67], [4.03, 1.53, 7.95], [6.19, 3.65, 0.1], [8.46, 5.79, 10.22], [10.31, 3.52, 4.88], [4.55, 5.55, 5.21], [3.67, 6.45, 2.62], [5.74, 7.8, 3.66], [1.19, 7.92, 3.31], [7.14, 7.5, 8.87], [4.21, 1.24, 3.93], [5.84, 3.23, 5.28], [3.47, 2.65, 0.6], [9.65, 6.08, 3.12], [3.8, 3.78, 3.13], [0.32, 7.39, 5.56]], "Si": [[2.85, 5.04, 2.62], [8.02, 6.01, 8.72], [9.92, 8.88, 1.0], [5.79, 8.2, 8.0], [7.05, 1.01, 1.69]]}}, "density": {"method": "The volume that VASP's r²SCAN+rVV10 gave after the learned potential's quench.", "known_error": "It was 4% from the measured density (root mean square) in 45 oxide glasses and dense films.", "g_per_cm3": 4.26}, "thermal_conductivity": {"method": "Calculated by the harmonic theory of Allen and Feldman, in r²SCAN+rVV10 without spin, by our plane-wave PAW DFT code. That relaxed the cell's atoms again at its volume, to 0.003 eV/Å, and found its force constants by perturbation theory, at 500 eV and Γ. They were interpolated to 4×4×4 wavevectors, with the long-ranged forces of the Born charges. A mode's diffusivity sums its couplings to the others by the heat flux, and we gave that sum's delta function a Gaussian's standard deviation of 1.5 meV, which is four spacings of the lower half of the modes. The modes have Bose–Einstein statistics, and the structure is frozen at every temperature. Anharmonicity, the long free paths of sound waves, any electrons' heat and a film's interfaces are left out.", "known_error": "It usually reads low, and it failed its check on films. For about 55 bulk oxide glasses at room temperature, it gave a median 0.8 of the measured value, and 0.65 to 1.1 for eight in ten. About a quarter of those were measured as diffusivities, which we multiplied by our own heat capacities. For 19 oxide and nitride films the median was 0.8 too, but that range was 0.5 to 1.6, and it predicted the changes between one laboratory's films no better than assuming none. In–Zn and In–Ga–Zn oxides read 0.45 to 0.75, and no oxide of Hf or Zr could be checked. Other temperatures are nearly unchecked, and the cold values can be much lower still, as Si₃N₄'s was at 100 K.", "at_300_k_w_per_m_k": 1.13, "along_x_y_and_z_at_300_k_w_per_m_k": [1.21, 1.06, 1.11], "by_temperature_w_per_m_k": {"100 K": 0.435, "150 K": 0.684, "200 K": 0.878, "250 K": 1.02, "300 K": 1.13, "400 K": 1.26, "500 K": 1.34, "600 K": 1.39}}, "dielectric_response": {"method": "Perturbation theory in r²SCAN+rVV10 by our DFT code, on a shifted 2×2×2 mesh, with the ions' part from the harmonic modes at Γ. One soft mode can dominate that part in a cell.", "known_error": "These weren't themselves checked against measurements. In 356 oxide cells both constants were a median 2% above those of a method in VASP, whose static constant erred by about 25% against measured oxides. That one was 1.6 to 1.8 times too high for five of nine films with much La or Zr, and only 0.4 to 0.6 of the four highest measured constants, those of Nb₂O₅, SrTa₂O₆, LaLuO₃ and a bismuth borate.", "electronic_dielectric_constant": 3.33, "static_dielectric_constant": 10.3, "mean_born_charges_e": {"Al": 2.78, "Hf": 4.54, "La": 3.97, "N": -2.27, "O": -2.03, "Si": 3.15}}, "run_times": ["r²SCAN+rVV10 relaxation, perturbation theory with a field and Allen–Feldman sums in our DFT code (100 atoms): 406 s on 16 vCPUs (AMD EPYC)."]}